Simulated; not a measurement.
{"formula": "Ni4Ir3", "space_group": "I4/mmm", "property": "magnetic moments under pressure", "method": {"name": "r²SCAN, from cells of slightly less and more volume with the shape and atoms relaxed, at 0 K", "program": "dft", "known_error": "In our tests of r²SCAN on three strongly magnetic metals, the net moment's fall with pressure was within 12% of the measured one in two of them, but three times too small in YFe₂, and in 29 crystals whose d ln m/d ln V was 1 or more, another meta-GGA found no magnetic order in half, and typically differed by a factor of two in the rest."}, "notes": ["The values leave out spin–orbit coupling.", "The remaining notes are on the crystal's structure and ground state.", "The magnetic orders were compared without spin–orbit coupling, which is strong on Ir, and can change which is lowest.", "r²SCAN can give a metal moments that are too large, or that the real one lacks, and can choose the wrong order."], "caution": "The crystal's structure or ground state is in some doubt; see the notes after the results.", "values": {"log_moment_slope_with_log_volume": 2.2, "hydrostatic_bulk_modulus_GPa": 251}, "structure": {"cell": {"a": 2.654, "c": 24.546}, "sites": [["Ni", "4e", 0, 0, 0.1386], ["Ni", "4e", 0, 0, 0.4281], ["Ir", "2a", 0, 0, 0], ["Ir", "4e", 0, 0, 0.2887]], "relaxed_in": "r²SCAN", "starting_structure": "a calculated one from the Alexandria database"}, "ground_state": {"method": "r²SCAN", "program": "dft", "energy_above_hull_meV_per_atom": 76, "magnetic_order": "antiferromagnetic", "kind_of_order_is_decided_in_this_method": false}, "notes_on_the_results": {"notes": ["With 2% less and more volume (steps of 0.02 in ln V), and the shape and atoms relaxed, in the same magnetic order, the pressure changes by +5.25 and −4.80 GPa, which is a bulk modulus of 251 GPa. Each 1% of volume changes a by 0.24% and c by 0.52%.", "The integral of the spin density's size, which is 0.71 μB per atom, changes by −4.86% when squeezed and by +3.93% when stretched, so d ln m/d ln V is 2.20.", "The remaining notes are on the crystal's structure and ground state.", "The magnetic order is undecided, since the lowest states are too close to rank with confidence."]}, "run_times": {"this_property": ["r²SCAN relaxation in a fixed cell, 7 runs (14 atoms, 484 k-points, spin-polarised): from 27 s to 44 s (both of those: 3 steps) on 16 vCPUs (AMD EPYC), summing to 3.6 min."]}}